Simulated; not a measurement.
{"formula": "Y2Ga3Si", "space_group": "Pmm2", "property": "plasma frequency and Fermi velocity", "method": {"name": "r²SCAN", "program": "The DFT code and BoltzTraP2 26.3.1", "known_error": "In our tests on 28 metals, its plasma frequencies missed the measured ones by 13% in the median and were mostly too high, most of all in the magnets Fe and FeSn, at 1.7 and 2.6 times the measured."}, "notes": ["BoltzTraP2 interpolated the bands from 1855 irreducible k-points. The sums over the Fermi surface are at 300 K, without spin–orbit coupling. The plasma frequency is Drude's, unscreened. All electrons are taken to have one mean free path λ, which isn't calculated. Correlations that make electrons heavier are left out."], "values": {"plasma_frequency_eV": 4.07, "rms_fermi_velocity_1e5_m_per_s": 6.54, "resistivity_times_mean_free_path_1e-16_ohm_m2": 20.3, "lowest_plasma_frequency_eV": 3.66, "highest_plasma_frequency_eV": 4.43, "resistivity_times_mean_free_path_along_best_axis_1e-16_ohm_m2": 17.4, "resistivity_times_mean_free_path_along_worst_axis_1e-16_ohm_m2": 24.2}, "structure": {"cell": {"a": 4.102, "b": 4.13, "c": 7.145}, "sites": [["Y", "1a", 0, 0, 0], ["Y", "1b", 0, 0.5, 0.4901], ["Ga", "1c", 0.5, 0, 0.3286], ["Ga", "1c", 0.5, 0, 0.664], ["Ga", "1d", 0.5, 0.5, 0.829], ["Si", "1d", 0.5, 0.5, 0.1605]], "relaxed_in": "r²SCAN", "starting_structure": "a calculated one from the Alexandria database"}, "ground_state": {"method": "r²SCAN", "program": "dft", "energy_above_hull_meV_per_atom": 0, "magnetic_order": "none"}, "notes_on_the_results": {"notes": ["The plasma frequency is 4.43 eV along b, 4.08 along c and 3.66 along a, with a root mean square of 4.07. On their own k-mesh, these sums have 0.30 states per eV and atom at the Fermi level.", "The resistivity times λ is 17.4 × 10⁻¹⁶ Ω m² along b, 20.5 along c and 24.2 along a, with a harmonic mean of 20.3."]}, "run_times": {"this_property": ["r²SCAN single point with band energies (6 atoms, 392 k-points, bands at 120 k-points): 27 s on 4 vCPUs (AMD EPYC).", "r²SCAN single point with band energies, 6 runs (6 atoms, 392 k-points): from 13 s (bands at 320 k-points) to 52 s (bands at 1,855 k-points) on 16 vCPUs, summing to 2.2 min.", "BoltzTraP2, band interpolation and Boltzmann transport, 4 runs (6 atoms, 4 bands): from 6 s (120 irreducible k-points) to 19 s (1,855 irreducible k-points) on 4 vCPUs (Intel Xeon), summing to 38 s.", "Together these used 40 vCPU-minutes."]}}